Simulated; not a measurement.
{"title": "A matched pair for the selective deposition of Ru: Ru(tmm)(CO)₃, with pyrrole as the inhibitor, on Cu(111) and on SiOCH", "precursor": "Ru(tmm)(CO)₃ [tricarbonyl(trimethylenemethane)ruthenium]", "inhibitor": "pyrrole", "co-reactant": "H₂ [hydrogen]", "series": ["Selective deposition: Ru(tmm)(CO)₃ [tricarbonyl(trimethylenemethane)ruthenium], after each inhibitor, on two surfaces. The first is bare Cu(111), and the second is methylated amorphous SiO₂ (a model of SiOCH), with 2.8 Si–CH₃ and 1.4 OH per nm²"], "method": "Plane-wave PAW DFT, on periodic slabs. Learned potentials quenched any glass and proposed the poses and paths, and r²SCAN+rVV10 refined the lowest, so it gives the structures, bond lengths and charges. The other functionals' energies are single points on those structures, with hybrids only where the slab has a gap. A lower pose or path may exist, and only a few sorts of first reaction were searched. On a layer those were up to three sorts at what is left of the surface, and one attack on the inhibitor.", "known_errors": "Such calculations failed our test of whether they predict a measured selectivity. A kinetic rule, which we fixed beforehand, turned their energies into a call of growth on one surface, on the other, or with no selectivity. It was right for 22 of 50 published cases (44%), where always saying “no selectivity” is right for 25. Of the 25 selective cases it got 6 and had 3 backwards, and it called 9 of the other 25 selective. Where all the functionals agreed it was right for 19 of 38. On 24 further cases it got 11, as does that same guess. This tests the slabs, the energies and that rule together, and says nothing of any one energy's accuracy. The simpler comparisons of rates that are given here weren't tested themselves, and neither they nor the methods' agreement should be read as a forecast of whether or where a film grows. Each surface is one small, ideal patch, which is taken to stay as it is. A rate is that of the most reactive site that was found, however scarce, so a face with few such sites can seem as reactive as one with many. Steps, grain boundaries, dirt, later reactions, the precursor's decomposition in the gas and the growth of nuclei are left out, so a ratio of first steps' rates isn't a film's selectivity. This method's transition states missed our check against measurements: r²SCAN+rVV10 put 18 of 19, mostly of small molecules on silicon and metals, lower against the gas than experiments do, and was off by 0.38 eV on average (76% of their mean size, or 3.7 decades in a rate at 250 °C), and rev-vdW-DF2 by 0.30 eV (59%). A second check judged r²SCAN+rVV10's mean errors by pass marks that we fixed beforehand. Its measurements are mostly of small molecules, and its desorptions mostly of weakly bound ones, near 200 K. The 55 free-energy barriers to desorption from metals were 22% off, mostly too high, which passes, but is no better than guessing one value for all (rev-vdW-DF2 was 30% off, mostly too low, and misses). Without Au and Ag r²SCAN+rVV10's error is 32%, which would miss. The 31 on bare oxides and graphite were 18% off, which passes (rev-vdW-DF2 was 29% off, and misses). The 20 prefactors of desorption were 1.5 decades off, mostly too high, which only just passes, but is no better than guessing one value for all. The 16 free-energy barriers to a first reaction on metals were 26% off, mostly too low, which misses (rev-vdW-DF2 was 26% off, mostly too low, and misses). The 14 free-energy barriers to a layer's decomposition on metals were 51% off, mostly too high, which misses, and is no better than guessing one value for all (rev-vdW-DF2 was 50% off, and misses). The worst was four times too high, in a perfect layer that left its fragments no free site, and 3 more layers gave no value. The 10 chances that a precursor reacts at a collision were 4.2 decades off, too high in 8, which misses, and is no better than guessing one value for all (rev-vdW-DF2 was 4.0 decades off, too high in 8, and misses). About half of those references are our estimates from the dose that saturates a face, whereas the calculation is for its best site. The 12 chances that H₂ or CH₄ reacts at a collision with a metal were 1.6 decades off, too high in 12, which passes (rev-vdW-DF2 was 1.0 decades off, too high in 10, and passes). The 43 full layers' densities were 27% off, which misses. On metals the outcome was right for 42 of 43 molecules that react on heating, and 18 of 27 that leave whole, which misses. Another 5 of its slowest cases hadn't ended. No rate was checked for a precursor of Mo, Ru or Hf, on a native oxide, or for any precursor on a layer. The SiOCH slab may not be in its lowest form. ", "definitions": "Energies are electronic ones, in eV, with no zero-point term. A binding energy, a top and a reaction energy count from the surface and the molecule apart, and are negative where they lie lower. A reaction's top is its highest saddle, or what stands in for one, and its products may lie higher still. Its barrier is that top above the whole molecule's bound state, as it's given. No barrier was searched between that state and the gas or a path's start, so the desorption barrier is taken as the binding's size. A reaction's values are those of the site where its path was followed, and its product may lie lower at another. A table of the fastest reaction's rates takes each method's own fastest at each temperature. But on a layer each reaction's way in from the gas was followed too, and gives the top where it's the harder step. A layer's loss counts from the intact layer, with any co-reactant apart. It's that of one of the better-held molecules, so a weaker one may go sooner, and the last ones later. A method that has no value for it is given r²SCAN+rVV10's in the fates. Those and the uptakes are a freshly dosed layer's, before any co-reactant. A star marks what is bound to the surface, and ·H a molecule or ligand that has taken up a hydrogen.", "rates": {"about": "Rates are by transition-state theory, from each named method's energies on r²SCAN+rVV10's structures, with a value for each temperature. The spread is the range of the methods' logarithms. rev-vdW-DF2 and optB88-vdW are close kin, so their agreement shows little. Gases are ideal, with their translation, rigid rotation, symmetry number and spin. Calculated vibrations are r²SCAN+rVV10's harmonic ones, of the whole molecule and of the surface's light atoms that it engages. A small imaginary one counts as real, and any under 50 cm⁻¹ is raised to that. Estimated vibrations come from a rule of ours, which turns a gas's rigid motions into soft vibrations and is fitted to calculated ones, so their prefactors are only typical ones. On 919 calculated states, most of them outside that fit, it misses the free energy's thermal part by 12% on average (about 13-fold in a rate at 280 °C), and by far more with bulky ligands, so it's shifted to match a like calculated state where there is one. For a bulky precursor that is bonded or reacting on an insulator's layer, that shift instead comes from fits of ours to how tightly its structure is held, made on about 4,000 calculated states. With each face left out in turn, they miss those states' thermal part by 5% on average (about threefold in a rate at 250 °C). They're less sure in the most crowded states, and at a top that is no saddle. On a conductor's layer the same fits are used, and are less sure, since they were made on insulators. They're corrected there by half of their mean miss on the clean face, for that precursor or else for others. Every site is taken to cover 0.2 nm², to match the calculated one, to ignore its neighbours and to trap each molecule that strikes it while it's empty. Desorption follows from that by detailed balance. “At once” marks a constant over kT/h, about 10¹³ s⁻¹, where this theory fails and no spread is given. A reaction's rate is how fast an unreacted site is converted for good, if that were its only reaction. A product can fall back until its by-product leaves, or until a further step uses it up, which is assumed to take a second. Only the time that a site spends unreacted is counted, unless a reaction's note says otherwise, so a rate can exceed that step's. A layer's group that leaves as a molecule counts as lost only once it's in the gas. An H atom that splits off an arriving molecule on a metal is assumed not to return. The rate includes the wait for a molecule, so it can't exceed the collisions, and methods that all reach that limit may still differ on the barrier. Tunnelling, other conformers and a weakly bound molecule's free gliding are left out, so the spread isn't the whole error. These are single steps on an ideal face, and not rates of growth.", "celsius": [150, 250, 350], "pressures_Pa": {"precursor": 10, "inhibitor": 100, "co-reactant": 100}}, "surfaces": {"Cu(111)": {"is": "bare Cu(111)", "work_function_eV": {"r²SCAN+rVV10": 4.93}}, "SiOCH": {"is": "methylated amorphous SiO₂ (a model of SiOCH), with 2.8 Si–CH₃ and 1.4 OH per nm²", "note": "This is one patch of 1.5 nm² of one glass, whose sites differ from each other and from other patches'. It has strained small rings, and hollows about 5 Å deep. Its methyls are all on top, where a real low-k film also has them inside, and often pores.", "slab's_band_edges_from_the_vacuum_eV": {"r²SCAN+rVV10": {"highest_filled": -7.73, "lowest_empty": -1.43}, "HSE06-D3(BJ)": {"highest_filled": -8.57, "lowest_empty": -1.24}}}}, "precursor_on_the_clean_surfaces": {"Cu(111)": {"cell": "0.88 nm², 64 atoms before the gas, 4×4 k-points and 540 eV", "doubts": ["Some of these results are doubtful; see the notes after them."], "whole_molecule": {"held_by": "3 bonds between its C and the face's Cu and 3 bonds between its Ru and the face's Cu", "shortest_distances_Å": {"its C to the face's Cu": 1.97, "its Ru to the face's Cu": 2.8}, "its_most_stretched_bond": "Ru–C, by 7%", "bader_charge_of_the_bound_molecule_e": -0.49, "binding_energy_eV": {"r²SCAN+rVV10": -0.74, "rev-vdW-DF2": -0.19, "optB88-vdW": -0.2, "spread": "0.55 eV (74%)"}, "vibrations": "calculated", "desorption": {"log10_prefactor_per_second_at_250_C": 18.4, "log10_rate_constant_per_second": {"r²SCAN+rVV10": [10.4, 11.9, 12.9], "rev-vdW-DF2": ["at once", "at once", "at once"], "optB88-vdW": ["at once", "at once", "at once"]}}}, "fastest_reaction_by_r²SCAN+rVV10_at_250_C": {"equation": "Ru(tmm)(CO)₃ → Ru(tmm)(CO)₂* + CO*", "doubts": ["Its top is the highest structure on the lowest way through all that DFT's search calculated, and may be no true saddle.", "Some of these results are doubtful; see the notes after them."], "sort": "scission of its Ru–CO bond", "lengths_at_its_top_Å": {"Ru–C, parting": 2.1}, "bader_charge_of_the_gas's_atoms_at_its_end_e": -0.65, "reaction_energy_eV": {"r²SCAN+rVV10": -1.67, "rev-vdW-DF2": -1.08, "optB88-vdW": -1.12, "spread": "0.59 eV (35%)"}, "vibrations": "calculated", "log10_prefactor_per_second_at_250_C": 13.4, "notes_on_the_results": {"doubts": ["An approximate top stands in for its transition state, so its rate is rough. By r²SCAN+rVV10 at 250 °C its product mostly falls back, so its rate rests on the assumed further step, and would be higher if that is quicker, as when its parts move apart on the metal or one of them desorbs."]}}, "other_reactions": [{"equation": "Ru(tmm)(CO)₃ → Ru(CO)₃* + tmm*", "doubts": ["Some of these results are doubtful; see the notes after them."], "r²SCAN+rVV10": {"reaction_energy_eV": -1.66}, "notes_on_the_results": {"doubts": ["At 250 °C its product mostly falls back.", "One of its bonds parts where no saddle was located, so its saddle is that of another stage.", "Its saddle is very loose, or another motion's.", "On its path the molecule comes near its periodic image, so the values include that contact."]}}, {"equation": "Ru(tmm)(CO)₃ → C₇H₅O₃Ru* + H*, by C–H scission", "r²SCAN+rVV10": {"reaction_energy_eV": -0.54}}], "notes_on_the_results": {"doubts": ["It isn't taken as the bound molecule, as a reaction's path opens such a bond on its way. That can be easy, and a molecule that settles in that pose is held more firmly, and may face higher barriers, than is given."]}}, "SiOCH": {"cell": "1.45 nm², 109 atoms before the gas, 1×1 k-points and 540 eV", "whole_molecule": {"held_by": "1 hydrogen bond between its O and the face's H", "shortest_distances_Å": {"its O to the face's H": 2.1}, "bader_charge_of_the_bound_molecule_e": 0.0, "binding_energy_eV": {"r²SCAN+rVV10": -0.62, "rev-vdW-DF2": -0.55, "optB88-vdW": -0.78, "HSE06-D3(BJ)": -0.7, "ωB97M-V": -0.64, "spread": "0.23 eV (37%)"}, "vibrations": "calculated", "desorption": {"log10_prefactor_per_second_at_250_C": 17.4, "log10_rate_constant_per_second": {"r²SCAN+rVV10": [11.4, 12.6, "at once"], "rev-vdW-DF2": [12.3, "at once", "at once"], "optB88-vdW": [9.5, 11.0, 12.0], "HSE06-D3(BJ)": [10.5, 11.8, 12.7], "ωB97M-V": [11.2, 12.4, "at once"], "spread": [2.8, null, null]}}}, "fastest_reaction_by_r²SCAN+rVV10_at_250_C": {"equation": "O–H* + Ru(tmm)(CO)₃ → O–Ru(CO)₃(tmm·H)*", "doubts": ["Some of these results are doubtful; see the notes after them."], "sort": "addition of the face's O–H to its tmm ligand and its Ru", "lengths_at_its_top_Å": {"O–H, parting": 0.99, "H–C, forming": 1.87, "Ru–O, forming": 2.7}, "bader_charge_of_the_gas's_atoms_at_its_end_e": 0.73, "reaction_energy_eV": {"r²SCAN+rVV10": -0.94, "rev-vdW-DF2": -0.77, "optB88-vdW": -1.09, "HSE06-D3(BJ)": -0.95, "ωB97M-V": -1.05, "spread": "0.32 eV (34%)"}, "vibrations": "calculated", "log10_prefactor_per_second_at_250_C": 13.0, "notes_on_the_results": {"doubts": ["By r²SCAN+rVV10 at 250 °C its product mostly falls back, so its rate rests on the assumed further step, and would be higher if that is quicker.", "Its saddle is very loose, or another motion's.", "Its reaction energy is that of a lower form of the product, to which no way was calculated."]}}, "other_reactions": [{"equation": "Ru(tmm)(CO)₃ → Ru(tmm)(CO)₂* + CO", "r²SCAN+rVV10": {"reaction_energy_with_the_by_product_in_the_gas_eV": 1.17}}]}}, "inhibitor_on_the_clean_surfaces": {"Cu(111)": {"cell": "0.88 nm², 64 atoms before the gas, 4×4 k-points and 510 eV", "whole_molecule": {"held_by": "no bond or hydrogen bond, going by distances", "shortest_distances_Å": {"its C to the face's Cu": 2.63}, "bader_charge_of_the_bound_molecule_e": 0.1, "binding_energy_eV": {"r²SCAN+rVV10": -0.9, "rev-vdW-DF2": -0.64, "optB88-vdW": -0.7, "spread": "0.26 eV (29%)"}, "vibrations": "calculated", "desorption": {"log10_prefactor_per_second_at_250_C": 15.9, "log10_rate_constant_per_second": {"r²SCAN+rVV10": [6.4, 8.3, 9.5], "rev-vdW-DF2": [9.5, 10.7, 11.5], "optB88-vdW": [8.7, 10.1, 11.1], "spread": [3.1, 2.4, 2.0]}}}, "fastest_reaction_by_r²SCAN+rVV10_at_250_C": {"equation": "pyrrole → NC₄H₄* + H*, by N–H scission", "doubts": ["Some of these results are doubtful; see the notes after them."], "sort": "scission of its N–H bond", "lengths_at_its_top_Å": {"N–H, parting": 1.52}, "bader_charge_of_the_gas's_atoms_at_its_end_e": -0.76, "vibrations": "calculated", "log10_prefactor_per_second_at_250_C": 12.6, "notes_on_the_results": {"doubts": ["By r²SCAN+rVV10 at 250 °C its H could return within a second, so its rate holds only if that H is carried off.", "Its reaction energy is that of a lower form of the product, to which no way was calculated."]}}, "other_reactions": [{"equation": "pyrrole → C₄H₄N* + H*, by C–H scission", "doubts": ["Some of these results are doubtful; see the notes after them."], "notes_on_the_results": {"doubts": ["Its reaction energy is that of a lower form of the product, to which no way was calculated."]}}]}, "SiOCH": {"cell": "1.45 nm², 109 atoms before the gas, 1×1 k-points and 540 eV", "whole_molecule": {"held_by": "1 hydrogen bond between its H and the face's O", "shortest_distances_Å": {"its H to the face's O": 2.13}, "bader_charge_of_the_bound_molecule_e": 0.03, "binding_energy_eV": {"r²SCAN+rVV10": -0.69, "rev-vdW-DF2": -0.64, "optB88-vdW": -0.81, "HSE06-D3(BJ)": -0.75, "ωB97M-V": -0.71, "spread": "0.17 eV (25%)"}, "vibrations": "calculated", "desorption": {"log10_prefactor_per_second_at_250_C": 16.1, "log10_rate_constant_per_second": {"r²SCAN+rVV10": [9.2, 10.6, 11.5], "rev-vdW-DF2": [9.9, 11.1, 11.9], "optB88-vdW": [7.9, 9.5, 10.5], "HSE06-D3(BJ)": [8.6, 10.1, 11.0], "ωB97M-V": [9.0, 10.4, 11.3], "spread": [2.0, 1.6, 1.4]}}}, "fastest_reaction_by_r²SCAN+rVV10_at_250_C": {"equation": "OH* + pyrrole → NC₄H₄* + H₂O", "sort": "condensation of its N–H with the face's O–H group", "lengths_at_its_top_Å": {"N–H, parting": 1.39, "Si–O, parting": 1.79, "H–O, forming": 1.13, "Si–N, forming": 2.03}, "reaction_energy_with_the_by_product_in_the_gas_eV": {"r²SCAN+rVV10": 0.39, "rev-vdW-DF2": 0.37, "optB88-vdW": 0.28, "HSE06-D3(BJ)": 0.3, "ωB97M-V": 0.32, "spread": "0.11 eV (28%)"}, "desorption_barrier_of_the_by_product_eV": {"r²SCAN+rVV10": 0.38, "rev-vdW-DF2": 0.33, "optB88-vdW": 0.4, "HSE06-D3(BJ)": 0.34, "ωB97M-V": 0.36, "spread": "0.07 eV (18%)"}, "vibrations": "calculated", "log10_prefactor_per_second_at_250_C": 11.7}, "other_reactions": [{"equation": "pyrrole → NC₄H₄* + H*, by N–H scission, opening one of the face's Si–O bonds", "notes_on_the_results": {"doubts": ["At 250 °C its product mostly falls back."]}}]}}, "inhibitor_layers": {"Cu(111)": {"form": "a layer of C₄H₄N from pyrrole, held by N–Cu and C–Cu bonds (pyrrole → C₄H₄N* + ½ H₂)", "molecules_in_the_cell": 6, "molecules_per_nm2": 4.0, "height_Å": 3.9, "bonds_to_the_face": {"C–Cu": {"for_each_molecule": 1.2, "mean_Å": 2.24}, "N–Cu": {"for_each_molecule": 1.2, "mean_Å": 2.02}}, "share_of_the_face_hidden_from_above": 0.91, "widest_opening_from_above_Å": 2.5, "widest_opening_with_one_missing_Å": 2.8, "energy_of_adding_the_first_eV": {"r²SCAN+rVV10": -0.52, "rev-vdW-DF2": -0.14, "optB88-vdW": -0.16, "spread": "0.38 eV (73%)"}, "loss_by_H₂": {"equation": "C₄H₄N* + H₂ → pyrrole + H*", "doubts": ["Some of these results are doubtful; see the notes after them."], "reaction_energy_with_the_by_product_in_the_gas_eV": {"r²SCAN+rVV10": 0.36, "rev-vdW-DF2": 0.19, "optB88-vdW": 0.34, "spread": "0.17 eV (47%)"}, "the_same_with_the_product_settled_to_a_lower_form_which_the_rates_do_not_use_eV": {"r²SCAN+rVV10": 0.12, "rev-vdW-DF2": 0.02, "optB88-vdW": 0.2, "spread": "0.18 eV (150%)"}, "vibrations": "calculated", "log10_rate_per_molecule_per_second": {"r²SCAN+rVV10": [-5.1, -3.4, -2.3], "rev-vdW-DF2": [-6.1, -4.2, -2.9], "optB88-vdW": [-6.7, -4.7, -3.4], "spread": [1.6, 1.3, 1.1]}, "notes_on_the_results": {"doubts": ["The layer is crowded, in that its weakest molecule gains 0.3 eV less than a lone one in r²SCAN+rVV10. Any one molecule's loss can relieve that, so a fast loss may only thin the layer."]}}, "notes_on_the_results": {"doubts": ["At 200 °C, with the inhibitor at 100 Pa and what it gives off at 0.1 Pa, this layer's free energy is about 0.5 eV a cell above that of a layer of 3 molecules, by r²SCAN+rVV10 and a lone molecule's thermal terms. So it would fill only with more of the inhibitor, or less of that gas."]}}, "SiOCH": {"no_layer": "No layer was built, since by r²SCAN+rVV10 the whole molecule leaves within a second even at 100 °C, and no reaction that was found would leave a lasting product within an hour at 1 kPa and up to 400 °C."}}, "run_times": {"about": "Measured hours of all the calculations that this pair draws on, most of which other records share. A card is a GPU.", "programs": ["dft", "dft", "PET-MAD-S 1.6.0", "dft-python", "simple-dftd3 1.7"], "r²SCAN+rVV10": {"core_hours": 1474.19, "card_hours": 0.31}, "rev-vdW-DF2": {"core_hours": 211.27}, "optB88-vdW": {"core_hours": 199.49}, "HSE06-D3(BJ)": {"core_hours": 1.93, "card_hours": 0.09}, "ωB97M-V": {"core_hours": 4.57, "card_hours": 0.17}, "searches, and other runs": {"core_hours": 838.25, "card_hours": 0.28}}}